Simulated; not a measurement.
{"formula": "NaPdNpSe3", "space_group": "P2_1/m", "property": "band gap", "method": {"name": "HSE06, without phonons or spin–orbit coupling", "program": "dft", "known_error": "In our tests HSE06 left no gap in two magnets that are measured to have one of about 1 eV or more."}, "notes": ["The calculation keeps the crystal's symmetry, so it could miss a gap that needs orbitals or charges to order, or atoms to pair.", "The remaining notes are on the crystal's structure and ground state.", "A partly filled 5f shell has several states in r²SCAN, and a calculation can end in one that is up to 0.1 eV per atom above the lowest, with another gap and another ranking of the magnetic orders.", "The ground state's moments on neptunium are the spins alone, without the orbital moments that spin–orbit coupling brings. The real moments on neptunium, and their order, may be quite different, or they may vanish.", "r²SCAN puts the filled 5f levels of neptunium too high and the empty ones too low, which can close a gap.", "r²SCAN+rVV10 can give a metal moments that are too large, or that the real one lacks, and can choose the wrong order."], "structure": {"cell": {"a": 8.11, "b": 4.168, "c": 9.079, "beta": 102.68}, "sites": [["Na", "2e", 0.1863, 0.25, 0.2284], ["Pd", "2e", 0.0976, 0.25, 0.5685], ["Np", "2e", 0.6837, 0.25, 0.1645], ["Se", "2e", 0.0935, 0.25, 0.8622], ["Se", "2e", 0.5652, 0.25, 0.84], ["Se", "2e", 0.7647, 0.25, 0.4811]], "relaxed_in": "r²SCAN+rVV10", "starting_structure": "a calculated one from the Alexandria database"}, "values": {"band_gap_eV": 0.0}, "ground_state": {"method": "r²SCAN+rVV10", "program": "dft", "energy_above_hull_meV_per_atom": 96, "band_gap_eV": 0.0, "band_gap_with_spin_orbit_eV": 0.0, "magnetic_order": "antiferromagnetic"}, "notes_on_the_results": {"notes": ["The remaining notes are on the crystal's structure and ground state.", "Spin–orbit coupling takes the ground state's density of states at the Fermi level from 0.26 to 0.14 per eV per atom."]}, "run_times": {"this_property": ["HSE06 single point with band energies, with its SCF unconverged, 6 runs (24 atoms, 30 k-points, bands at 8 k-points, spin-polarised): 3.4 to 11 min each on 32 vCPUs, summing to 40 min.", "PBEsol+U single point, 3 runs (24 atoms, 6 k-points, spin-polarised): 60 s to 11 min each on 4 vCPUs (Intel Xeon), summing to 15 min.", "PBEsol+U search for the lowest filling of the orbitals (24 atoms, 6 k-points, spin-polarised, light settings): 2.9 min on 4 vCPUs (Intel Xeon).", "HSE06 single point with band energies (24 atoms, 30 k-points, bands at 8 k-points, spin-polarised): 2.2 h on 32 vCPUs (Intel Xeon).", "Together these used 93 vCPU-hours."]}}